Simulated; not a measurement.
{"formula": "MnCrO4", "space_group": "P2/c", "property": "orbital make-up of the electronic states", "method": {"name": "r²SCAN+U (U = 1.7 eV on Mn and 1 eV on Cr), with Löwdin's projections of the states", "program": "our DFT code", "known_error": "In our tests on eleven compounds of Cr to Ni, VASP's U, which acts on other orbitals than our DFT code's, gave the d states 1 to 9 points more of the valence edge, in one made the lowest empty state another band's, and moved the d states' centre up by up to 0.4 eV and the anion's p down by up to 0.6 in the five where those were compared, while another choice of orbitals often changes a share by 10 to 60% of itself."}, "notes": ["Our DFT code projects the states on free atoms' orbitals, made orthogonal by Löwdin's method, and our own script averages over energy, so counts and shares are approximate.", "A shell's centre is the mean energy of the middle 80% of its filled states, over all its element's atoms, and its marks are the means around their 10% and 90% points. Its count includes its share of the bonds, so a formally empty shell has one too.", "What a shell has below the lowest energy that is counted, as in the 2s bands of N, O and F, is left out, so its count can be short.", "Energies are from the Fermi level, and states are counted down to −12 eV. A shell may have gaps between its marks, so its centre is a mean and needn't be a level. Weight in a distant band can pull a mark far out, and the centre too.", "The U lowers the filled states of the shell that it acts on and raises the empty ones, so these figures depend on its size.", "Densities of states are of both spins, and are converged to about 5%, except beside narrow peaks and in dips. Those at the Fermi level are averaged over about 0.1 eV, so beside a steep edge they take in its tail.", "The rest of the states lies in shells that aren't named, such as most elements' outer s, or in no orbital, as between the atoms. Most metals' empty p shells aren't projected on, so their neighbours' counts and shares take in part of that weight.", "The remaining notes are on the crystal's structure and ground state.", "r²SCAN+U can choose the wrong magnetic order, or give one to a crystal that really has none."], "caution": "The crystal's structure or ground state is in some doubt; see the notes after the results.", "structure": {"cell": {"a": 4.287, "b": 5.316, "c": 4.881, "beta": 89.3}, "sites": [["Mn", "2e", 0, 0.142, 0.25], ["Cr", "2f", 0.5, 0.6405, 0.25], ["O", "4g", 0.2345, 0.1144, 0.9191], ["O", "4g", 0.2622, 0.3873, 0.4172]], "relaxed_in": "r²SCAN+U (U = 1.7 eV on Mn and 1 eV on Cr)", "starting_structure": "a guess, made by putting other elements into another crystal's structure, and relaxing or resizing it with learned potentials"}, "values": {"filled_shells": {"Mn 3d": {"electrons_per_atom": 4.7, "centre_eV": -4.87, "lower_mark_eV": -6.9, "upper_mark_eV": -2.3}, "Cr 3d": {"electrons_per_atom": 3.9, "centre_eV": -3.55, "lower_mark_eV": -6.4, "upper_mark_eV": -0.8}, "O 2p": {"electrons_per_atom": 4.9, "centre_eV": -3.85, "lower_mark_eV": -6.4, "upper_mark_eV": -1.3}}, "states_at_the_fermi_level_per_eV_per_atom": 0.095, "mean_states_per_eV_per_atom_in_ranges_from_the_fermi_level": {"−1.5 to 0 eV": 0.39, "−0.3 to 0 eV": 0.19, "0 to 0.3 eV": 0.19, "0 to 1.5 eV": 0.19}, "shares_at_the_fermi_level_percent": {"O 2p": 61, "Cr 3d": 32, "Mn 3d": 4, "the rest": 3}, "states_at_the_fermi_level_per_eV_per_atom_of_its_element": {"Mn 3d": 0.023, "Cr 3d": 0.19, "O 2p": 0.087}}, "ground_state": {"method": "r²SCAN+U", "program": "our DFT code", "energy_above_hull_meV_per_atom": 46, "magnetic_order": "ferromagnetic"}, "notes_on_the_results": {"notes": ["Within 1.5 eV of the Fermi level the density of states, per eV and atom and averaged over about 0.1 eV, is highest (0.85) at −1.45 eV. Within 1.5 eV of the Fermi level it is lowest (0.027) at +0.85 eV.", "The remaining notes are on the crystal's structure and ground state.", "The gap depends on the magnetic order: on the k-points of the final runs in r²SCAN+U, an order with opposed spins at +10.1 meV per Mn or Cr atom has a gap of about 0.4 eV, where the given order has none.", "The electrons with a U may settle in several states, and this is the lowest that a search found in this cell.", "The crystal comes out as a metal with its U, which suits insulators: a U favours moments, and an order of charges or orbitals that would open a gap can be missed."]}, "run_times": {"this_property": ["Our DFT code, r²SCAN+U single point with density of states (12 atoms, 392 k-points, 2,730-point k-mesh for the density of states, spin-polarised): 54 s on 16 vCPUs (AMD EPYC)."]}}